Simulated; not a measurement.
{"material": "amorphous SiO₂/largely crystalline HfO₂ with an oxide layer of Lu", "family": "dipole layers between amorphous silica and largely crystalline hafnia", "design": {"dopant": "Lu", "codopant": null, "share": 50}, "added_cations_1e14_per_cm2": {"Lu": 7.26}, "method": "Learned potentials made this structure. NEP89 quenched the two films, and PET-MAD relaxed them, and then, with every mass set to 25 u, melted the middle of the stack at 5000 K, held it at 3200 K for 4.5 ps, cooled it to 1400 K in 9 ps and then to 100 K, and relaxed it. r²SCAN at 500 eV (PAW, Γ point, dipole correction) then relaxed it for up to 12 steps, towards 0.12 eV/Å. Atoms tagged 0 stayed where the potentials put them, and those tagged 2 moved as one body. The undoped stacks' and crystalline oxides' values were calculated beforehand in the DFT code, with the same PAW files. A threshold shift is the vacuum step of a blank, which is the same stack with a layer of HfO₂, less this stack's.", "check_against_measurements": "This method missed its check: for six elements, differences between mean shifts were 0.32 V off, where 0.25 was allowed and predicting no change gives 0.44. That supports a large change's direction, and not its size. The other quantities are unchecked. No measured shift was compared for Lu.", "limits": "There is no silicon channel, gate metal or fixed charge, and the layer was put at the interface by hand. The potentials have no explicit long-range electrostatics. PET-MAD's energies favour large dipoles more than r²SCAN's do, so it probably exaggerates differences between layers. The slab's free faces can set its gap. The melt's height is fixed by an assumed volume for each oxide, which the added thickness mostly repeats.", "note": "This is one small glass. Its step scatters from glass to glass by 0.6 to 1.2 V, depending on the layer, so only the mean of many is a prediction. A state's shares are as the DFT code divides it among the atoms, and another division would give other shares.", "zero_of_the_shifts": "The blank only adds HfO₂ to HfO₂, which should shift nothing, yet its vacuum step lies 0.26 ± 0.05 V from that of the stack with no layer, for an unknown cause. So the zero of these shifts is unsure by about that much, and those from the blank were mostly more negative than the measured ones. This layer's mean shift is negative from the blank and positive from the stack with no layer, so the calculation doesn't show which way it moves a threshold.", "threshold_shift_of_all_cells_V": {"mean": -0.252, "standard_error": 0.076, "cells": 128, "mean_from_the_stack_with_no_layer": 0.013}, "r2SCAN": {"vacuum_step_hafnia_less_silica_eV": -2.122, "slab_gap_eV": 3.993, "highest_filled_state_shares": {"O": 0.88, "Si": 0.0, "Hf": 0.02, "Lu": 0.09}, "lowest_empty_state_shares": {"O": 0.4, "Si": 0.0, "Hf": 0.59, "Lu": 0.0}, "threshold_shift_V": 1.206, "largest_force_left_eV_per_angstrom": 0.37, "dopants": {"Lu": {"effective_coordination_number": 5.43, "oxygen_bond_angstrom": 2.227, "share_of_its_oxygens_on_Si": 0.57, "share_of_its_oxygens_on_Hf": 0.57}}, "Si_O_Si_bridges": 39, "oxygens_on_one_Si": 18, "O_O_bonds": 0}, "structure_from_the_learned_potentials": {"cell_angstrom": [10.5, 10.5, 29.0], "elements": "O O O O O O O O O O Si O O Si O Si O Si Si Si O O Si O Si Si O O O O O O O O O Si Si Si Si O O O O Si Si Si Si O O O O O O Si O Si Si Si O Si Si O O O Si O O O O O O O O O Hf O O Hf O O O O Hf Hf O Hf Hf O O O O O O O Hf Hf Hf O O O Hf O O O O Hf O O O O O Hf Hf O O O O Hf O O O Hf Hf O O Hf Hf O O O Hf O Hf O O Hf Hf O Hf O Hf O O O O Lu Lu O Lu O O O Lu O O Lu Lu Lu O O Lu O O O", "tags": "11111101011001100110110011000111111010000000110010101101010001010100000021221212222211112112111112211221111222121222221121212211222221111121221111111111111111111111", "positions_angstrom": [[1.358, 2.789, 11.608], [2.479, 7.175, 12.24], [0.776, 10.277, 10.861], [7.694, 5.208, 14.342], [4.14, 5.942, 10.458], [10.067, 2.578, 19.735], [4.453, 9.65, 6.784], [8.566, 1.831, 14.708], [8.537, 1.467, 6.335], [1.703, 5.172, 10.458], [5.99, 8.169, 12.183], [7.376, 3.233, 5.022], [0.946, 4.693, 7.024], [5.24, 0.468, 12.32], [5.711, 0.372, 10.739], [6.876, 3.673, 8.945], [5.668, 2.308, 6.547], [10.121, 1.237, 15.024], [6.47, 6.335, 14.508], [7.638, 4.477, 6.063], [7.47, 4.726, 10.001], [7.001, 2.112, 9.378], [7.037, 1.801, 5.807], [3.736, 7.984, 8.843], [1.426, 7.76, 16.272], [10.181, 10.136, 9.678], [4.227, 7.091, 6.436], [0.634, 2.072, 6.615], [2.06, 8.692, 6.917], [3.23, 4.749, 12.617], [3.925, 1.31, 12.682], [5.756, 7.929, 10.606], [0.387, 0.367, 13.929], [2.975, 3.798, 15.28], [9.916, 4.088, 10.43], [10.15, 5.696, 7.048], [2.841, 5.801, 11.411], [1.544, 3.213, 7.353], [5.978, 0.838, 9.194], [6.539, 0.26, 5.43], [0.088, 8.867, 8.749], [5.784, 6.479, 8.412], [7.687, 3.846, 7.561], [4.573, 2.698, 7.673], [8.891, 8.185, 11.561], [4.853, 7.071, 9.59], [0.469, 8.68, 7.167], [9.09, 5.178, 5.922], [6.467, 0.999, 13.286], [5.279, 3.87, 8.588], [8.925, 9.424, 10.508], [10.352, 9.984, 6.392], [5.033, 9.375, 12.707], [6.966, 1.314, 14.787], [9.738, 0.863, 8.522], [1.006, 3.684, 10.35], [5.798, 6.813, 6.805], [8.987, 5.337, 9.998], [4.536, 1.378, 8.629], [9.944, 0.983, 6.922], [3.575, 8.362, 7.254], [8.919, 6.673, 10.921], [6.461, 5.6, 5.976], [1.229, 0.187, 18.446], [6.073, 9.755, 6.647], [5.764, 6.848, 13.087], [9.519, 5.755, 8.541], [6.605, 8.215, 6.495], [3.15, 3.108, 7.012], [6.627, 10.364, 8.062], [1.504, 2.949, 8.941], [10.481, 7.232, 6.65], [4.697, 1.281, 22.161], [10.26, 7.683, 16.214], [1.195, 8.002, 23.55], [1.192, 9.256, 21.967], [8.15, 2.354, 18.013], [6.444, 5.417, 22.45], [6.451, 10.42, 20.255], [1.197, 6.53, 22.162], [6.443, 4.042, 23.92], [8.191, 9.258, 21.967], [9.944, 5.419, 22.45], [4.696, 2.75, 23.552], [4.43, 5.037, 18.265], [1.244, 3.86, 19.807], [9.838, 1.01, 18.434], [7.957, 7.673, 18.052], [8.194, 6.533, 22.16], [0.422, 2.622, 15.333], [2.982, 2.604, 20.159], [1.198, 4.004, 21.97], [6.254, 5.158, 20.263], [4.664, 10.447, 18.378], [2.982, 6.5, 18.584], [1.224, 9.138, 19.812], [2.982, 1.269, 18.689], [2.946, 1.602, 23.978], [2.944, 4.043, 23.928], [4.737, 7.563, 18.29], [8.318, 3.659, 19.892], [9.94, 1.604, 23.977], [2.946, 6.854, 23.978], [8.212, 5.113, 18.646], [2.355, 6.341, 16.427], [6.405, 6.288, 18.531], [9.785, 5.043, 16.394], [6.444, 9.294, 23.926], [8.195, 1.286, 22.152], [4.695, 6.532, 22.159], [2.958, 10.425, 20.307], [9.942, 0.168, 22.451], [4.698, 3.772, 19.868], [6.443, 6.851, 23.977], [9.944, 6.854, 23.976], [4.701, 9.257, 21.965], [4.692, 4.005, 21.969], [2.944, 0.168, 22.45], [2.892, 7.902, 20.067], [10.042, 5.051, 20.341], [1.194, 1.28, 22.167], [4.725, 8.983, 19.839], [4.696, 8.002, 23.55], [9.887, 10.417, 20.239], [2.945, 9.295, 23.919], [8.194, 2.752, 23.546], [6.401, 1.131, 18.575], [6.47, 2.592, 19.986], [8.195, 4.01, 21.964], [6.449, 1.601, 23.975], [8.194, 8.002, 23.551], [9.943, 4.045, 23.922], [6.447, 0.165, 22.45], [2.936, 5.176, 20.287], [8.131, 10.273, 18.334], [1.218, 4.268, 16.223], [8.186, 8.904, 19.872], [6.468, 7.861, 20.112], [1.194, 2.753, 23.554], [1.235, 5.256, 18.301], [2.945, 5.415, 22.455], [9.94, 9.295, 23.922], [10.034, 7.942, 19.756], [4.725, 2.437, 18.113], [7.547, 8.498, 12.397], [4.831, 3.996, 16.323], [2.564, 2.808, 13.222], [5.024, 5.839, 15.128], [8.065, 3.817, 16.136], [6.259, 2.636, 15.449], [1.665, 8.152, 17.869], [0.95, 5.397, 14.441], [8.256, 9.08, 16.372], [1.962, 8.31, 14.858], [6.59, 5.056, 16.91], [2.996, 6.248, 14.219], [1.229, 9.31, 12.718], [9.827, 6.351, 18.302], [7.416, 7.526, 15.166], [1.658, 2.773, 17.934], [9.588, 6.405, 14.488], [10.014, 8.058, 12.775], [6.875, 0.12, 15.874], [9.839, 0.374, 16.415]]}, "structure_after_r2SCAN": {"cell_angstrom": [10.5, 10.5, 29.0], "elements": "O O O O O O O O O O Si O O Si O Si O Si Si Si O O Si O Si Si O O O O O O O O O Si Si Si Si O O O O Si Si Si Si O O O O O O Si O Si Si Si O Si Si O O O Si O O O O O O O O O Hf O O Hf O O O O Hf Hf O Hf Hf O O O O O O O Hf Hf Hf O O O Hf O O O O Hf O O O O O Hf Hf O O O O Hf O O O Hf Hf O O Hf Hf O O O Hf O Hf O O Hf Hf O Hf O Hf O O O O Lu Lu O Lu O O O Lu O O Lu Lu Lu O O Lu O O O", "tags": "11111101011001100110110011000111111010000000110010101101010001010100000021221212222211112112111112211221111222121222221121212211222221111121221111111111111111111111", "positions_angstrom": [[1.24, 2.778, 11.522], [2.558, 7.124, 12.037], [0.875, 10.36, 10.736], [7.819, 5.119, 13.986], [4.21, 5.881, 10.377], [10.05, 2.527, 19.454], [4.453, 9.65, 6.784], [8.54, 1.351, 14.051], [8.537, 1.467, 6.335], [1.691, 5.169, 10.316], [6.118, 8.071, 12.026], [7.376, 3.233, 5.022], [0.946, 4.693, 7.024], [5.005, 0.17, 12.184], [5.61, 0.252, 10.671], [6.876, 3.673, 8.945], [5.668, 2.308, 6.547], [10.103, 1.256, 14.65], [6.574, 6.192, 14.192], [7.638, 4.477, 6.063], [7.456, 4.763, 9.988], [6.982, 2.115, 9.43], [7.037, 1.801, 5.807], [3.736, 7.984, 8.843], [1.467, 7.785, 15.89], [10.222, 10.179, 9.629], [4.227, 7.091, 6.436], [0.634, 2.072, 6.615], [2.06, 8.692, 6.917], [3.214, 4.622, 12.442], [3.493, 0.686, 12.445], [5.862, 7.953, 10.455], [0.861, 0.853, 13.704], [2.884, 3.534, 15.073], [9.877, 4.143, 10.458], [10.15, 5.696, 7.048], [2.875, 5.712, 11.252], [1.544, 3.213, 7.353], [5.978, 0.838, 9.194], [6.539, 0.26, 5.43], [0.088, 8.867, 8.749], [5.784, 6.479, 8.412], [7.687, 3.846, 7.561], [4.573, 2.698, 7.673], [8.99, 8.304, 11.515], [4.864, 7.072, 9.557], [0.469, 8.68, 7.167], [9.09, 5.178, 5.922], [6.052, 0.915, 13.178], [5.279, 3.87, 8.588], [8.963, 9.534, 10.474], [10.352, 9.984, 6.392], [5.013, 9.098, 12.629], [6.94, 1.197, 14.491], [9.738, 0.863, 8.522], [0.945, 3.713, 10.285], [5.798, 6.813, 6.805], [8.962, 5.394, 9.999], [4.536, 1.378, 8.629], [9.944, 0.983, 6.922], [3.575, 8.362, 7.254], [8.966, 6.732, 10.958], [6.461, 5.6, 5.976], [1.339, 0.003, 17.934], [6.073, 9.755, 6.647], [5.993, 6.632, 12.716], [9.519, 5.755, 8.541], [6.605, 8.215, 6.495], [3.15, 3.108, 7.012], [6.627, 10.364, 8.062], [1.504, 2.949, 8.941], [10.481, 7.232, 6.65], [4.766, 1.23, 21.682], [10.324, 7.767, 15.731], [1.264, 7.951, 23.072], [1.261, 9.205, 21.488], [8.285, 2.353, 17.564], [6.513, 5.367, 21.971], [6.53, 10.379, 19.746], [1.266, 6.48, 21.684], [6.512, 3.992, 23.441], [8.26, 9.207, 21.489], [10.013, 5.368, 21.971], [4.766, 2.7, 23.073], [4.46, 4.956, 17.786], [1.245, 3.754, 19.382], [10.058, 1.066, 17.994], [8.056, 7.661, 17.633], [8.263, 6.483, 21.681], [-0.18, 2.8, 15.199], [3.018, 2.55, 19.625], [1.267, 3.954, 21.492], [6.272, 5.098, 19.795], [4.725, 10.36, 17.9], [3.038, 6.426, 18.162], [1.279, 9.062, 19.375], [3.03, 1.154, 18.212], [3.015, 1.552, 23.499], [3.013, 3.993, 23.45], [4.782, 7.482, 17.84], [8.304, 3.588, 19.417], [10.009, 1.553, 23.499], [3.015, 6.804, 23.499], [8.276, 5.151, 18.317], [2.36, 6.334, 16.023], [6.49, 6.25, 18.079], [9.79, 5.23, 16.041], [6.513, 9.244, 23.447], [8.264, 1.235, 21.673], [4.764, 6.482, 21.68], [3.03, 10.385, 19.836], [10.011, 0.117, 21.972], [4.744, 3.698, 19.377], [6.512, 6.801, 23.498], [10.013, 6.803, 23.497], [4.77, 9.206, 21.486], [4.761, 3.955, 21.49], [3.013, 0.118, 21.971], [2.975, 7.847, 19.633], [10.168, 5.05, 19.876], [1.263, 1.23, 21.688], [4.797, 8.914, 19.363], [4.765, 7.951, 23.071], [10.025, 10.414, 19.78], [3.014, 9.244, 23.44], [8.264, 2.701, 23.068], [6.492, 1.022, 17.995], [6.5, 2.525, 19.424], [8.264, 3.959, 21.486], [6.518, 1.55, 23.496], [8.263, 7.952, 23.072], [10.012, 3.995, 23.443], [6.516, 0.115, 21.971], [2.99, 5.113, 19.83], [8.299, 10.275, 17.896], [1.141, 4.268, 15.851], [8.25, 8.903, 19.405], [6.538, 7.823, 19.654], [1.264, 2.703, 23.076], [1.322, 5.1, 17.838], [3.014, 5.365, 21.976], [10.008, 9.244, 23.444], [10.077, 7.925, 19.404], [4.731, 2.345, 17.601], [7.614, 8.597, 12.338], [4.896, 3.882, 15.914], [2.477, 2.537, 13.035], [5.09, 5.73, 14.757], [8.242, 3.772, 15.724], [6.443, 2.627, 15.097], [1.617, 7.997, 17.532], [0.996, 5.338, 14.088], [8.335, 9.042, 15.974], [2.139, 8.428, 14.588], [6.684, 4.945, 16.527], [3.079, 6.226, 13.933], [1.576, 9.504, 12.525], [9.928, 6.337, 17.964], [7.424, 7.429, 14.871], [1.339, 2.498, 17.574], [9.67, 6.406, 14.07], [10.163, 8.275, 12.661], [6.835, 0.16, 15.75], [9.93, 0.281, 15.954]]}, "run_times": ["melt and quench of 2 cells with the learned potential PET-MAD, 64 runs (164 atoms): 2,737 to 4,659 s each on 4 vCPUs (AMD EPYC, Intel Xeon).", "r²SCAN relaxation, 128 runs (164 atoms): 130 to 1,307 s each on 16 vCPUs (AMD EPYC, Intel Xeon).", "HSE06 single point, 4 runs (164 atoms): 473 to 563 s each on 16 vCPUs (AMD EPYC)."]}